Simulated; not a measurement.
{"formula": "CdZnSe2", "space_group": "P-4m2", "property": "point defect", "of": {"defect": "Li on Cd's site"}, "method": {"name": "r²SCAN+rVV10 supercell at one k-point, searched from several starting structures in PBEsol, corrected for its size, and set against HSE06's band edges", "program": "VASP 6.6.1, with our DFT code for the band edges and the permittivity, and pydefect 0.10.1 for the correction", "known_error": "Twenty-four acceptors' levels were 0.26 eV from measured ones on average, and mostly too deep; formation energies were 0.5 eV off for Schottky and Frenkel pairs, nearly all in halides, and a like calculation of neutral oxygen vacancies was 0.8 eV off."}, "notes": ["Charges from +1 to −1 were calculated, in a supercell of 48 atoms whose images lie 11.0 Å apart. There, at one mean-value k-point, away from Γ, VASP relaxed seven defect structures with PBEsol, and then, with r²SCAN+rVV10, the best at each charge that the defect held. A relaxation stops, often at its first step in the second functional, once it is predicted to gain under 4 meV more in the first or 8 meV in the second, and that gain is counted. One that runs out of steps may have up to 50 meV left. The size correction (after Kumagai and Oba) uses a static permittivity of 9.6 to 9.8 by axis.", "Only the nearest neighbours are listed, so longer bonds may be left out.", "The remaining notes are on the crystal's structure and ground state.", "The gap in r²SCAN+rVV10 is typically 20 to 30% too narrow, by our tests."], "structure": {"cell": {"a": 4.125, "c": 5.939}, "sites": [["Cd", "1a", 0, 0, 0], ["Zn", "1c", 0.5, 0.5, 0.5], ["Se", "2g", 0, 0.5, 0.2739]], "relaxed_in": "r²SCAN+rVV10", "starting_structure": "a calculated one from the Materials Project"}, "values": {"host_band_gap_eV": 1.84, "stable_charges": [0, -1], "transition_levels": [{"charges": "0/-1", "above_valence_band_eV": 0.08, "below_conduction_band_eV": 1.76, "kind": "shallow acceptor"}], "formation_energy_with_fermi_level_at_valence_band_top_eV": {"+1": 1.29, "0": 0.98, "-1": 1.06}, "formation_energy_with_fermi_level_in_mid_gap_eV": 0.14, "growth_for_these_energies": {"favours_the_defect": "most", "chemical_potentials_from_elements_at_0_K_eV": {"Li": -2.13, "Cd": -1.45}, "in_equilibrium_with": ["the phases into which the crystal would decompose, in its place", "elemental Se", "solid ZnSe from the Materials Project", "solid Li₂Se from the Materials Project"]}}, "ground_state": {"method": "r²SCAN+rVV10", "program": "our DFT code", "energy_above_hull_meV_per_atom": 14, "magnetic_order": "none"}, "notes_on_the_results": {"notes": ["Aligned by the mean electrostatic potential, HSE06's valence-band top lies 0.29 eV below r²SCAN+rVV10's, and its conduction-band bottom 0.26 eV above r²SCAN+rVV10's, whose gap is 1.29 eV with the supercell's settings. Unless it is said below, a deep level stays put while those edges move, so its depth changes by that edge's shift.", "The level (0/−1) is shallow: no deeper state of its hole was found by a search that began in PBEsol, and a hydrogen-like model with a calculated band mass of 0.58 free-electron masses binds it by roughly 0.083 eV. No positive state was found to be stable in the gap (though the crossing (+1/−1) lies only 0.11 eV inside the valence band).", "At a charge of −1, it has 4 Se at 2.51 Å, where Cd had 4 Se at 2.63 Å.", "At a charge of +1 it or the atoms near it can rearrange, but the best such structure that was found misses being stable by 0.31 eV where it comes nearest: it has 4 Se at 2.39 to 2.56 Å, where Cd had 4 Se at 2.63 Å, and lies 0.4 Å off the site, and 2 Se atoms have moved 0.9 Å off their sites.", "These energies put the crystal 14 meV per atom above its competing phases of other formulas, which is within the functional's error, so it is taken as level with them, which narrows the chemical potentials' range or fixes them.", "With the Fermi level less than 0.78 eV below the conduction-band bottom its energy is below zero, so it would form until it had pushed the Fermi level back.", "The remaining notes are on the crystal's structure and ground state.", "Another structure of this formula, one built by analogy in space group I-42d, lies 10 meV per atom below the crystal."]}, "run_times": {"this_property": ["Our DFT code, r²SCAN single point, 2 runs (4 atoms): 8 s (96 k-points) and 8 s (392 k-points) on 4 vCPUs (AMD EPYC).", "Our DFT code, r²SCAN single point with band energies, 3 runs (4 atoms): from 6 s (96 k-points, bands at 3 k-points) to 13 s (245 k-points, bands at 4 k-points) on 4 vCPUs, summing to 28 s.", "Our DFT code, HSE06 single point (4 atoms, 245 k-points): 20 s on 16 vCPUs (AMD EPYC).", "Our DFT code, r²SCAN DFPT Γ-point phonons, permittivity and Born charges with their ground state (4 atoms, 216 k-points, 1,000-point k-mesh for the density and further k-points of its own for the field's response): 3.3 min on 4 vCPUs (Intel Xeon).", "pydefect, finite-size charge corrections, 7 runs: 2 to 3 s each on 4 vCPUs (AMD EPYC), summing to 16 s.", "Its runs, timed or not, include those on the perfect crystal, and any on an element, but not those behind its hull of competing phases."]}}